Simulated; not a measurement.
{"formula": "ScSi", "space_group": "Cmcm", "property": "relaxed structure and ground state", "method": {"name": "MS2", "program": "VASP 6.6.1", "in_general": "The crystal is relaxed with density functional theory in VASP, a plane-wave PAW code, using MS2, a meta-GGA functional, with spin. DFT starts from a learned potential's guess (PET-MAD or PET-OMat) where that lies near the starting structure, and from the starting structure too where the guess goes far. A few collinear magnetic orders are tried wherever a moment survives, and the relaxation keeps the starting symmetry unless such an order lowers it. All this is at 0 K, for perfectly ordered crystals, without zero-point energy, spin–orbit coupling, a Hubbard U or long-range dispersion forces. VASP gives the energies, forces and stresses, and our own optimiser moves the atoms and the cell, with the stress corrected for the finite cutoff. In our tests, runs on one structure settled in states up to 0.17 eV per atom apart, and volumes were up to 8% too small."}, "structure": {"cell": {"a": 4.002, "b": 9.864, "c": 3.643}, "sites": [["Sc", "4c", 0, 0.1395, 0.25], ["Si", "4c", 0, 0.4195, 0.25]], "relaxed_in": "MS2", "starting_structure": "a calculated one from the Materials Project", "before_relaxation": {"space_group": "Cmcm", "cell": {"a": 3.994, "b": 9.907, "c": 3.667}, "sites": [["Sc", "4c", 0, 0.1392, 0.25], ["Si", "4c", 0, 0.4194, 0.25]]}}, "values": {"volume_Å3_per_atom": 17.97, "density_g_per_cm3": 3.37, "formation_energy_eV_per_atom": -0.782, "band_gap_eV": 0.0, "magnetic_order": "none"}, "notes_on_the_results": {"notes": ["Relaxed ScSi: space group Cmcm, 4 atoms in the primitive cell, 17.97 Å³ per atom, 3.37 g/cm³", "Neighbours: Sc has 7 Si (1 at 2.76, 4 at 2.77 and 2 at 2.95 Å) and 8 Sc (2 at 3.30, 4 at 3.47 and 2 at 3.64 Å). Si has 2 Si at 2.42 Å (98° apart) and 7 Sc (1 at 2.76, 4 at 2.77 and 2 at 2.95 Å).", "Formation energy: −0.782 eV per atom, from hcp Sc (space group P6_3/mmc, ferromagnetic in MS2, unlike the real metal) and Si (space group Fd-3m).", "Magnetism: no moments. No lower state came from starting with parallel spins.", "Band gap (MS2): none, so it is a metal. The density of states at the Fermi level, averaged over about 0.1 eV, is 0.50 per eV per atom."]}, "run_times": {"this_calculation": ["VASP, MS2 single point, 3 runs (4 atoms, light settings): from 28 s (336 k-points) to 95 s (336 k-points, spin-polarised) on 4 vCPUs (AMD EPYC), summing to 2.6 min.", "The learned potential PET-OMat, finite-difference Hessian to precondition DFT's relaxation, 2 runs (4 atoms): 11 to 12 s each on 4 vCPUs (AMD EPYC).", "VASP, MS2 relaxation (4 atoms, 256 k-points, 3 steps): 1.7 min on 4 vCPUs (AMD EPYC).", "VASP, MS2 relaxation (4 atoms, 1,600 k-points, 3 steps): 2.8 min on 16 vCPUs (Intel Xeon).", "VASP, MS2 single point with band energies (4 atoms, 648 k-points, bands at 256 k-points): 4.6 min on 4 vCPUs (AMD EPYC).", "Together these used 82 vCPU-minutes."]}}